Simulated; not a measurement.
{"formula": "Ni3Sn", "space_group": "P6_3/mmc", "property": "optical response and colour of a metal", "method": {"name": "r²SCAN", "program": "dft", "known_error": "In our tests on 21 metals, its reflectance near 633 nm missed the measured one by 4 percentage points in the median, but by 19 to 28 in copper, TiN and AuAl₂, and in an earlier test by 38 in VN."}, "notes": ["The spectrum is that of independent particles, without local fields or spin–orbit coupling. The free electrons' damping isn't calculated, but taken as 0.1 eV. The transitions between bands are smeared by 0.1 eV, and their lifetimes, which would smooth peaks and dips, are left out.", "A reflectance is a flat surface's at normal incidence, and the colour is that of its mirror reflection in daylight. They and ε are means over polarisations. The film is free-standing and has that mean ε, and the sunlight is AM1.5G. The sphere is far smaller than the wavelength, and a value for a range is a mean over photon energy.", "The lowest plasmon is taken as the first energy at which ε₁ rises through zero with an ε₂ under 2, or under 5 if that zero is sharp. The strongest peak of energy loss can lie far higher. Over 8 eV ε₁ often grazes zero, so the plasmon can be many eV wide, and another zero could have counted. Its energy hasn't been tested against measurement."], "structure": {"cell": {"a": 5.245, "c": 4.207}, "sites": [["Ni", "6h", 0.8406, 0.6812, 0.25], ["Sn", "2c", "1/3", "2/3", 0.25]], "relaxed_in": "r²SCAN", "starting_structure": "a measured one from the Crystallography Open Database"}, "values": {"unscreened_plasma_energy_of_free_electrons_eV": 4.03, "least_unscreened_plasma_energy_over_polarisations_eV": 3.28, "polarisation_of_plasmon_and_onset": "along c", "lowest_plasmon_eV": 15.71, "interband_onset_eV": null, "reflectance_percent": {"450 nm": 46, "550 nm": 59, "633 nm": 60, "650 nm": 60}, "permittivity_at_633_nm": {"ε1": -6.0, "ε2": 18}, "interband_ε2": {"0.5 eV": 74, "0.75 eV": 43, "1 eV": 42, "1.25 eV": 43, "1.5 eV": 25, "2 eV": 17, "3 eV": 7.0, "5 eV": 11}, "plasmonic_quality_−ε1/ε2_at_633_nm": 0.33, "colour_CIELAB": {"L*": 81, "a*": -3, "b*": 11, "C*": 12}, "sunlight_absorbed_by_an_opaque_piece_percent": 38, "daylight_through_a_10_nm_film_percent": 29, "width_of_hyperbolic_range_eV": 0.0, "absorption_of_a_small_sphere_in_water_um2_per_um3": {"400 to 700 nm": 24, "700 to 1350 nm": 4.5}, "mean_interband_ε2_from_800_to_2500_nm": 44}, "ground_state": {"method": "r²SCAN", "program": "dft", "energy_above_hull_meV_per_atom": 8, "magnetic_order": "none"}, "notes_on_the_results": {"notes": ["The free electrons' plasma energy is 4.03 eV (3.3 across c and 5.2 along c). The plasmon is given for light polarised along c, where the crystal conducts best. That polarisation's ε₁ first rises through zero at 2.86 eV, but with an ε₂ of 6.8 that is too damped to count as a plasmon. The lowest zero that is sharp, or has little loss, is the plasmon at 15.71 eV.", "Up to 8 eV, the mean ε₂ of the transitions between bands has local peaks of 49 at 1.1 eV and 12 at 4.7 eV. For light polarised along c, the ε₂ of the transitions between bands is already over 1 at 0.3 eV, the lowest energy that is looked at, so no onset is given. A clear window, in which it stays under 1 just above the plasmon, is looked for only where the plasmon lies under 5 eV.", "Between 0.5 and 5 eV, a small sphere of it in water absorbs with its most prominent peak at 2.97 eV, where its cross-section for each volume is 38 μm² per μm³ and ε is −1.4 + 7.3i for the polarisation that absorbs most. The sphere's plasmon needs ε₁ near −3.5 and a small ε₂.", "From 4.91 eV to 5.74 eV, ε₁ is negative for one polarisation and positive for another, and that is the widest of several such stretches. But to count as hyperbolic it has to be larger in size than ε₂ in both, and no such range is 0.05 eV wide. Within that stretch it comes nearest at 5.44 eV, where ε is −1.5 + 8.9i across c and 2.7 + 9.7i along c."]}, "run_times": {"this_property": ["r²SCAN single point with independent-particle optics (8 atoms, 810 k-points, 63 empty bands): 17 min on 4 vCPUs (AMD EPYC)."]}}